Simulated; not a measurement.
{"reaction": "Ir(acac)3 + H2 → IrH(acac)2 + Hacac", "what": "Exchange of acac in tris(acetylacetonato)iridium with H2, in the gas", "ligands": {"acac": "acetylacetonato"}, "about": "Each species is calculated as one uncharged molecule in vacuum, in its lowest form found, whatever its form in a real solid, liquid or vapour. Molecules are chosen to fill series, and some have never been made.", "series": ["Exchange of acac in M(acac)3 with H2, in the gas", "Exchange of X in IrX3 with H2, in the gas", "Exchange of acac in Ir(acac)3 with a co-reactant, in the gas"], "method": {"program": "The DFT code, in Gaussian basis sets, with all electrons and scalar relativity (X2C).", "structures": "Shapes, conformers and spins were searched with the learned potential OrbMol-v2. The lowest few of each spin were then relaxed in PBE0-D3(BJ), which also gave the harmonic vibrations. That used x2c-TZVPPall on C and H, and the energies' basis on other atoms.", "energies": "Single points on those structures, each with a search for lower electronic states, in x2c-TZVPPall (quadruple zeta from K on) with added diffuse functions, and with no counterpoise correction. Open shells are unrestricted, and so is a singlet where that lowers it. Each species has the spin that is lowest in ωB97M-V, which is the main method. ωB97M(2) is a double hybrid. Its second-order term can fail badly for a partly filled d shell, above all in the first row.", "thermal_terms": "An ideal gas at 1 bar, of rigid rotors with PBE0-D3(BJ)'s unscaled harmonic vibrations. The entropy of modes under about 100 cm⁻¹ is damped by Grimme's formula. Only one conformer counts, so entropies and free energies of floppy molecules are rough. All the methods share these terms, and the spin–orbit shift.", "charges_and_bond_orders": "Intrinsic charges and spin populations come from the DFT code's own form of intrinsic atomic orbitals, and bond orders are Wiberg–Mayer indices in similar orbitals.", "spin_orbit_coupling": "Its shift is that of self-consistent two-component PBE0, in a triple-zeta basis with spin–orbit core potentials on heavy atoms. A light degenerate radical has its first-order lowering instead, and a free F, Cl or Br atom has its hydride's shift plus that lowering (an atom's from the DFT code's built-in PBE atom)."}, "check_against_measurements": "This reaction counts as unchecked, as the check had too few cases like it. On 30 measured exchange enthalpies (nearly all the mean, per ligand, of replacing all of a centre's halides, methyls or hydrides with HF or water), ωB97M-V is off by a mean of 5 kJ/mol (11%), and passes the marks that were set beforehand.", "check_of_the_search": "Of 139 random reactions that were searched again, with 2.5 times the effort and other random starts, 0 of 263 species and 2 of 32 saddles came out over 4 kJ/mol lower. The largest fall in a barrier was 41 kJ/mol (13%). The reaction enthalpies moved by a mean of 0.1 kJ/mol (0.04%). That leaves out 1 whose repeat hadn't ended.", "products_less_reactants": {"enthalpy_at_298_K_kJ_per_mol": {"ωB97M-V": 77.7, "PBE0-D3(BJ)": 64.4, "r²SCAN-D4": 86.2, "ωB97M(2)": 90.8}, "agreement": "The 4 values agree on its sign. They span 26 kJ/mol, or 34% of ωB97M-V's.", "its_parts_kJ_per_mol": {"ωB97M-V electronic energy": 64.5, "spin–orbit shift": 2.6, "PBE0-D3(BJ) zero-point energy": 16.9, "heating to 298 K": -6.2}, "PBE0-D3(BJ)_entropy_at_298_K_J_per_mol_K": 103, "ωB97M-V_Gibbs_energy_at_1_bar_kJ_per_mol": {"298 K": 47, "500 K": 24, "700 K": 2}, "D3(BJ)_dispersion's_part_of_PBE0's_value_kJ_per_mol": 22.3}, "barrier": {"path": "One step, in the reactant's spin, in which one molecule of the co-reactant binds to the centre, and passes a hydrogen to the leaving ligand's donor atom. No other mechanism was searched, and one may be faster. Oxidative addition followed by reductive elimination, a common path on a centre with d electrons to spare, wasn't searched.", "search": "It's the lowest found in 32 tries with the learned potential OrbMol-v2, refined in PBE0-D3(BJ). Only the potential's own saddle, which lies close by, was followed downhill to both sides.", "check_against_measurements": "This kind of step is unchecked, as the check had no such case. A check on 9 measured activation energies (of β-hydride elimination from alkyls of B, Al and Ga, and of the decay of SiH4, Si2H6 and GeH4) missed its marks, as only 5 gave a saddle in PBE0. With ωB97M-V added for such saddles, 9 of the same cases give one, and ωB97M-V is off by a mean of 10 kJ/mol (6.3%), and most on Si2H6, whose saddle lies under its products. Its changes between like molecules are 83% off, and too few are clear for a verdict.", "from_the_separate_reactants_to_the_saddle_without_tunnelling": {"enthalpy_at_298_K_kJ_per_mol": {"ωB97M-V": 168.6, "PBE0-D3(BJ)": 171.2, "r²SCAN-D4": 173.0, "ωB97M(2)": 177.3}, "agreement": "The 4 values agree on its sign. They span 9 kJ/mol, or 5% of ωB97M-V's.", "its_parts_kJ_per_mol": {"ωB97M-V electronic energy": 171.0, "spin–orbit shift": -4.4, "PBE0-D3(BJ) zero-point energy": 6.9, "heating to 298 K": -4.9}, "PBE0-D3(BJ)_entropy_at_298_K_J_per_mol_K": -92, "ωB97M-V_Gibbs_energy_at_1_bar_kJ_per_mol": {"298 K": 196, "500 K": 215, "700 K": 234}, "D3(BJ)_dispersion's_part_of_PBE0's_value_kJ_per_mol": -9.9}, "saddle_in_PBE0-D3(BJ)": {"imaginary_wavenumber_cm⁻¹": 439, "breaking": [{"bond": "H–H", "length_Å": 0.765, "order": 0.87}, {"bond": "Ir–O", "length_Å": 2.742, "order": 0.09}], "forming": [{"bond": "O–H", "length_Å": 1.84, "order": 0.04}, {"bond": "Ir–H", "length_Å": 2.222, "order": 0.06}], "moving_hydrogen's_intrinsic_charge_e": 0.06, "centre's_intrinsic_charge_e": 1.28, "atoms_Å": "Ir 0.000 0.000 0.000; C 2.755 0.389 -3.130; C 1.849 0.790 -2.009; O 1.193 -0.193 -1.526; C 1.792 2.115 -1.601; C 0.967 2.644 -0.599; C 1.023 4.105 -0.287; O 0.157 1.987 0.112; H 3.288 1.242 -3.545; H 3.474 -0.347 -2.766; H 2.170 -0.091 -3.917; H 2.431 2.810 -2.125; H 1.629 4.658 -1.001; H 1.443 4.227 0.714; H 0.011 4.512 -0.267; C -0.088 2.486 4.101; C 0.360 1.456 3.094; O -0.501 0.715 2.599; C 1.742 1.374 2.792; C 2.297 0.470 1.907; C 3.787 0.278 1.892; O 1.697 -0.279 1.061; H 0.739 2.925 4.657; H -0.612 3.280 3.563; H -0.802 2.035 4.790; H 2.425 1.969 3.381; H 4.011 -0.779 2.042; H 4.287 0.865 2.661; H 4.179 0.555 0.911; C -0.923 -4.097 -0.628; C -0.983 -2.605 -0.740; O -0.141 -1.996 -0.017; C -1.927 -2.019 -1.594; C -2.126 -0.659 -1.836; C -3.170 -0.233 -2.822; O -1.504 0.305 -1.291; H 0.080 -4.434 -0.894; H -1.654 -4.589 -1.266; H -1.095 -4.385 0.411; H -2.563 -2.700 -2.140; H -3.878 0.437 -2.331; H -2.694 0.333 -3.625; H -3.705 -1.078 -3.246; H -2.004 -0.422 0.861; H -1.741 -0.029 1.462"}}, "rates": {"method": "Transition-state theory for this one path, with no tunnelling or recrossing, for a free precursor molecule in 100 Pa of the co-reactant. It's capped where the step or its reverse would outrun the collisions of hard spheres 5 Å across. Oxidative addition followed by reductive elimination, a common path on a centre with d electrons to spare, wasn't searched. It's the forward rate alone, in the high-pressure limit, so a small molecule at a reactor's pressure can be far slower, and a surface far faster. The rates aren't checked against measurements, and an error of 10 kJ/mol changes one 8-fold at 300 °C. The methods share their entropies, whose error can be tenfold too, and isn't in the spread.", "200 °C": {"log10_of_the_rate_per_s": {"ωB97M-V": -13.5, "PBE0-D3(BJ)": -13.7, "r²SCAN-D4": -13.9, "ωB97M(2)": -14.4}, "spread_across_methods_in_powers_of_ten": 1.0, "in_ωB97M-V": {"set_by": "the saddle", "ΔH_kJ_per_mol": 168, "log10_of_the_prefactor_of_exp(−ΔH/RT)_per_s": 5.1}}, "300 °C": {"log10_of_the_rate_per_s": {"ωB97M-V": -10.1, "PBE0-D3(BJ)": -10.4, "r²SCAN-D4": -10.5, "ωB97M(2)": -10.9}, "spread_across_methods_in_powers_of_ten": 0.8, "in_ωB97M-V": {"set_by": "the saddle", "ΔH_kJ_per_mol": 168, "log10_of_the_prefactor_of_exp(−ΔH/RT)_per_s": 5.2}}, "400 °C": {"log10_of_the_rate_per_s": {"ωB97M-V": -7.8, "PBE0-D3(BJ)": -8.0, "r²SCAN-D4": -8.1, "ωB97M(2)": -8.5}, "spread_across_methods_in_powers_of_ten": 0.7, "in_ωB97M-V": {"set_by": "the saddle", "ΔH_kJ_per_mol": 168, "log10_of_the_prefactor_of_exp(−ΔH/RT)_per_s": 5.3}}}, "species": [{"species": "Ir(acac)3", "name": "tris(acetylacetonato)iridium", "formula": "C15H21IrO6", "spin": "singlet", "spins_tried": ["singlet", "triplet", "quintet"], "starts_relaxed": {"by the learned potential": 46, "by DFT, until clearly higher": 4}, "in_PBE0-D3(BJ)": {"bonds_to_the_centre": [{"ligand": "acac", "count": 3, "binds": "by 2 of its 2 possible donor atoms", "distances_Å": {"Ir–O": [2.001, 2.001]}, "sum_of_those_bonds'_orders": 0.88, "ligand's_intrinsic_charge_e": -0.42}], "angles_degrees": {"O–Ir–O": [88, 90, 95, 176]}, "centre's_charge_e": {"intrinsic": 1.28, "Bader": 1.66}, "dipole_moment_D": 0.01, "highest_filled_level_eV": -5.66, "orbital_gap_eV": 4.68, "zero_point_energy_kJ_per_mol": 898.5, "entropy_at_298_K_J_per_mol_K": 684, "strongest_harmonic_infrared_bands_[cm⁻¹,km/mol]": [[1456, 277], [1474, 164], [1513, 201], [1576, 962], [1634, 1238]], "atoms_Å": "Ir 0.000 0.000 0.000; C 2.205 -0.102 -3.630; C 1.519 0.439 -2.413; O 0.974 -0.447 -1.689; C 1.532 1.816 -2.176; C 0.953 2.492 -1.099; C 1.070 3.984 -1.022; O 0.311 1.972 -0.138; H 2.635 0.685 -4.246; H 2.994 -0.790 -3.320; H 1.491 -0.676 -4.222; H 2.046 2.424 -2.905; H 1.653 4.395 -1.843; H 1.532 4.261 -0.073; H 0.070 4.422 -1.035; C -1.508 0.698 3.911; C -0.542 0.398 2.805; O -1.068 0.367 1.652; C 0.805 0.190 3.112; C 1.841 -0.092 2.218; C 3.229 -0.292 2.745; O 1.743 -0.207 0.960; H -1.035 0.675 4.890; H -1.946 1.684 3.745; H -2.324 -0.026 3.884; H 1.075 0.254 4.156; H 3.558 -1.306 2.510; H 3.289 -0.135 3.820; H 3.910 0.394 2.238; C -1.310 -4.040 0.098; C -1.292 -2.571 -0.197; O -0.280 -1.963 0.264; C -2.340 -2.008 -0.929; C -2.483 -0.670 -1.305; C -3.690 -0.254 -2.089; O -1.682 0.277 -1.048; H -0.448 -4.510 -0.380; H -2.221 -4.520 -0.253; H -1.206 -4.195 1.173; H -3.125 -2.681 -1.240; H -4.251 0.486 -1.515; H -3.371 0.229 -3.014; H -4.339 -1.095 -2.324"}}, {"species": "H2", "name": "hydrogen", "formula": "H2", "smiles": "[H][H]", "spin": "singlet"}, {"species": "IrH(acac)2", "name": "bis(acetylacetonato)hydridoiridium", "formula": "C10H15IrO4", "spin": "singlet", "spins_tried": ["singlet", "triplet", "quintet"], "starts_relaxed": {"by the learned potential": 46, "by DFT, until clearly higher": 5}, "in_PBE0-D3(BJ)": {"bonds_to_the_centre": [{"ligand": "H", "count": 1, "distances_Å": {"Ir–H": 1.523}, "bond_order": 0.92, "relaxed_force_constant_N_per_m": 362, "ligand's_intrinsic_charge_e": 0.02}, {"ligand": "acac", "count": 2, "binds": "by 2 of its 2 possible donor atoms", "distances_Å": {"Ir–O": [1.999, 1.999]}, "sum_of_those_bonds'_orders": 0.88, "ligand's_intrinsic_charge_e": -0.44}], "angles_degrees": {"H–Ir–O": [92], "O–Ir–O": [86, 94, 176]}, "centre's_charge_e": {"intrinsic": 0.87, "Bader": 1.17}, "dipole_moment_D": 0.61, "highest_filled_level_eV": -5.62, "orbital_gap_eV": 4.39, "zero_point_energy_kJ_per_mol": 618.9, "entropy_at_298_K_J_per_mol_K": 551, "strongest_harmonic_infrared_bands_[cm⁻¹,km/mol]": [[1450, 288], [1471, 170], [1502, 139], [1575, 688], [1618, 824]], "atoms_Å": "Ir 0.000 0.000 0.000; H 0.048 1.400 -0.599; C -4.192 0.337 0.647; C -2.718 0.423 0.900; O -1.998 -0.021 -0.046; C -2.259 0.953 2.109; C -0.930 1.058 2.528; C -0.628 1.603 3.890; O 0.096 0.723 1.861; H -4.777 0.719 1.480; H -4.466 -0.703 0.460; H -4.435 0.900 -0.256; H -3.013 1.289 2.806; H 0.012 2.482 3.793; H -0.068 0.859 4.461; H -1.530 1.871 4.437; C 4.187 -0.473 -0.587; C 2.715 -0.515 -0.860; O 1.994 -0.096 0.097; C 2.258 -0.997 -2.090; C 0.927 -1.150 -2.489; C 0.625 -1.740 -3.832; O -0.100 -0.840 -1.811; H 4.485 0.556 -0.377; H 4.405 -1.060 0.308; H 4.773 -0.855 -1.420; H 3.013 -1.312 -2.796; H 0.045 -1.024 -4.417; H 0.003 -2.628 -3.705; H 1.527 -2.007 -4.378"}}, {"species": "Hacac", "name": "acetylacetone (enol)", "formula": "C5H8O2", "smiles": "CC(=O)/C=C(/C)O", "spin": "singlet"}], "run_times": ["search over shapes, conformers and spins, with the learned potential OrbMol-v2, 4 runs (2 to 43 atoms): 10 to 623 s each on 4 vCPUs (AMD EPYC).", "PBE0-D3(BJ) relaxations and vibrations, in the DFT code (43 atoms): 839 s on 32 vCPUs (AMD EPYC).", "single points in four functionals, with PBE0's charges and bond orders, in the DFT code, 2 runs (43 to 45 atoms): 376 to 582 s each on 32 vCPUs (AMD EPYC).", "PBE0-D3(BJ) relaxations and vibrations, in the DFT code, 2 runs (2 to 15 atoms): 3 to 47 s each on 4 vCPUs (AMD EPYC).", "single points in four functionals, with PBE0's charges and bond orders, in the DFT code, 2 runs (2 to 15 atoms): 10 to 66 s each on 4 vCPUs (AMD EPYC).", "PBE0-D3(BJ) relaxations and vibrations, in the DFT code (30 atoms): 762 s on 16 vCPUs (AMD EPYC).", "single points in four functionals, with PBE0's charges and bond orders, in the DFT code (30 atoms): 326 s on 16 vCPUs (AMD EPYC).", "PBE0 single points without and with spin–orbit coupling, in the DFT code, 3 runs (30 to 45 atoms): 19 to 63 s each on 16 vCPUs (AMD EPYC).", "PBE0 single points without and with spin–orbit coupling, in the DFT code, 2 runs (2 to 15 atoms): 3 to 7 s each on 4 vCPUs (AMD EPYC).", "search for the saddle point, with the learned potential OrbMol-v2 (45 atoms): 3,224 s on 4 vCPUs (AMD EPYC).", "PBE0-D3(BJ) saddle search and vibrations, in the DFT code (45 atoms): 604 s on 32 vCPUs (AMD EPYC)."]}